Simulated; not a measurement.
{"formula": "Rb3InSi5O12(OH)2", "space_group": "Cc", "property": "Bader charges", "method": {"name": "r²SCAN, with Bader's analysis of the density", "program": "our DFT code", "known_error": "In our tests on over 100 crystals, our DFT code's and VASP's mean charges of an element differed by 0.01 e in the median, and by about 0.3 e at most, in perchlorates, where our DFT code's match a calculation with all the electrons."}, "notes": ["Sites are numbered by element in the order of the structure's list, and are given only where an element's atoms differ by 0.05 e or more.", "A Bader charge is not an oxidation state: in a salt it's usually smaller, and in an alloy it also counts how the atoms share the space.", "Our own script averages the atoms' charges, and gives any maximum of the density on a bond between two like atoms of a non-metal or metalloid to those atoms.", "The remaining notes are on the crystal's structure and ground state.", "The gap in r²SCAN is typically 20 to 30% too narrow, by our tests."], "values": {"mean_charges_e": {"Rb": 0.89, "In": 2.08, "H": 0.61, "Si": 3.33, "O": -1.62}, "charges_of_unlike_sites_e": {"H1": 0.57, "H2": 0.65, "O1": -1.59, "O2": -1.7, "O3": -1.7, "O4": -1.69, "O5": -1.7, "O6": -1.58, "O7": -1.28, "O8": -1.59, "O9": -1.58, "O10": -1.69, "O11": -1.54, "O12": -1.71, "O13": -1.7, "O14": -1.58}, "mean_basin_volumes_Å3": {"Rb": 26.7, "In": 11.4, "H": 1.9, "Si": 2.8, "O": 17.3}}, "structure": {"cell": {"a": 9.098, "b": 11.565, "c": 13.94, "beta": 102.86}, "sites": [["Rb", "4a", 0, 0.0039, 0], ["Rb", "4a", 0.0229, 0.2289, 0.266], ["Rb", "4a", 0.0569, 0.2212, 0.7362], ["In", "4a", 0.2491, 0.2478, 0.5277], ["H", "4a", 0.156, 0.4316, 0.4197], ["H", "4a", 0.2933, 0.421, 0.3281], ["Si", "4a", 0.1058, 0.327, 0.0088], ["Si", "4a", 0.2181, 0.4979, 0.1749], ["Si", "4a", 0.3487, 0.0463, 0.3727], ["Si", "4a", 0.362, 0.1759, 0.9818], ["Si", "4a", 0.3679, 0.0025, 0.1633], ["O", "4a", 0.0062, 0.2439, 0.5073], ["O", "4a", 0.0216, 0.4171, 0.9239], ["O", "4a", 0.0498, 0.4828, 0.1981], ["O", "4a", 0.2066, 0.2503, 0.9492], ["O", "4a", 0.2281, 0.4006, 0.0901], ["O", "4a", 0.2268, 0.1107, 0.4183], ["O", "4a", 0.2301, 0.3741, 0.4131], ["O", "4a", 0.2557, 0.3757, 0.6431], ["O", "4a", 0.2713, 0.1124, 0.6389], ["O", "4a", 0.3198, 0.0728, 0.2544], ["O", "4a", 0.3393, 0.4578, 0.2748], ["O", "4a", 0.3394, 0.0949, 0.0731], ["O", "4a", 0.3507, 0.0949, 0.8837], ["O", "4a", 0.4924, 0.2495, 0.5533]], "relaxed_in": "r²SCAN", "starting_structure": "a measured one from the Crystallography Open Database"}, "ground_state": {"method": "r²SCAN", "program": "our DFT code", "energy_above_hull_meV_per_atom": 0, "magnetic_order": "none"}, "run_times": {"this_property": ["Our DFT code, r²SCAN single point with Bader charges (50 atoms, 75 k-points): 56 s on 16 vCPUs (AMD EPYC)."]}}